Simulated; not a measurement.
{"formula": "ScMgZrIr", "space_group": "F-43m", "property": "optical response and colour of a metal", "method": {"name": "r²SCAN", "program": "dft", "known_error": "In our tests on 21 metals, its reflectance near 633 nm missed the measured one by 4 percentage points in the median, but by 19 to 28 in copper, TiN and AuAl₂, and in an earlier test by 38 in VN."}, "notes": ["The spectrum is that of independent particles, without local fields or spin–orbit coupling. The free electrons' damping isn't calculated, but taken as 0.1 eV. The transitions between bands are smeared by 0.1 eV, and their lifetimes, which would smooth peaks and dips, are left out.", "A reflectance is a flat surface's at normal incidence, and the colour is that of its mirror reflection in daylight. They and ε are means over polarisations. The film is free-standing and has that mean ε, and the sunlight is AM1.5G. The sphere is far smaller than the wavelength, and a value for a range is a mean over photon energy. The dip is the lowest clear local minimum from 390 to 750 nm, and its place is only rough."], "caution": "Some of these results are doubtful; see the notes after them.", "structure": {"cell": {"a": 6.701}, "sites": [["Sc", "4a", 0, 0, 0], ["Mg", "4c", 0.25, 0.25, 0.25], ["Zr", "4b", 0.5, 0.5, 0.5], ["Ir", "4d", 0.75, 0.75, 0.75]], "relaxed_in": "r²SCAN", "starting_structure": "a calculated one from the Open Quantum Materials Database"}, "values": {"unscreened_plasma_energy_of_free_electrons_eV": null, "lowest_plasmon_eV": null, "interband_onset_eV": null, "reflectance_percent": {"450 nm": 38, "550 nm": 40, "633 nm": 43, "650 nm": 45}, "permittivity_at_633_nm": {"ε1": 4.2, "ε2": 14}, "dip_in_reflectance": {"wavelength_nm": 480, "reflectance_percent": 34}, "interband_ε2": {"0.5 eV": 47, "0.75 eV": 40, "1 eV": 24, "1.25 eV": 19, "1.5 eV": 17, "2 eV": 13, "3 eV": 18, "5 eV": 10}, "colour_CIELAB": {"L*": 69, "a*": 3, "b*": 3, "C*": 4}, "sunlight_absorbed_by_an_opaque_piece_percent": 53, "daylight_through_a_10_nm_film_percent": 35, "absorption_of_a_small_sphere_in_water_um2_per_um3": {"400 to 700 nm": 11, "700 to 1350 nm": 5.4}, "mean_interband_ε2_from_800_to_2500_nm": 28}, "ground_state": {"method": "r²SCAN", "program": "dft", "energy_above_hull_meV_per_atom": 95, "magnetic_order": "none"}, "notes_on_the_results": {"notes": ["In this method it is a semimetal, whose few free carriers depend on how the Fermi level is smeared. Their plasma energy comes out about 1.1 eV, which is too rough to count as a value, and the plasmon gets none either.", "Up to 8 eV, the mean ε₂ of the transitions between bands has local peaks of 22 at 3.2 eV and 7.6 at 7.8 eV. It is already over 1 at 0.3 eV, the lowest energy that is looked at, so no onset is given.", "Between 0.5 and 5 eV, a small sphere of it in water absorbs with its most prominent peak at 2.44 eV, where its cross-section for each volume is 14 μm² per μm³ and ε is 6.0 + 11i. By 5 eV that cross-section has risen further, to 52. The sphere's plasmon needs ε₁ near −3.5 and a small ε₂.", "The remaining notes are on the crystal's structure and ground state.", "The ground state's bands, in r²SCAN, touch or overlap only slightly, and that functional can close a real gap."]}, "run_times": {"this_property": ["r²SCAN single point with independent-particle optics (4 atoms, 9×9×9 k-mesh, 64 bands, k·p interpolation between the k-points): 21 s on 4 vCPUs (Intel Xeon)."]}}